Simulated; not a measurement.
{"formula": "Y9Mg4Co", "space_group": "P6_3/mmc", "property": "magnetic ground state among collinear orders", "method": {"name": "r²SCAN", "program": "dft", "known_error": "On metals of V to Ni other than oxides and halides in our tests, it told rightly whether a magnet has a net moment or is an antiferromagnet in 82 of 96, made strong magnets' net moments 14% too large on average, and gave moments to 13 of 22 that have no magnetic order. Its competing phases and elements may have used any of our builds. Put on one zero, their energies agreed within 0.13 meV per atom in nine of ten, but about one magnetic run in fifty ended in another state."}, "notes": ["The moments are spins alone, and a site's is that within a sphere whose radius is about 0.4 of its atom's shortest bond.", "A label such as Y1 counts that element's sites, in the structure's order.", "Moments that are too large can reverse the polarisation's sign, as they do in iron.", "In our tests r²SCAN made most magnetic metals' net moments too large, a few by over half. A weak moment can be several times too large, and even a large one may not be real."], "caution": "Some of these results are doubtful; see the notes after them.", "values": {"magnetic_order": "ferrimagnetic", "kind_of_order_is_decided_in_this_method": true, "net_moment_μB_per_formula_unit": 1.4, "magnetisation_T": 0.041, "site_moments_μB": {"Y1": 0.04, "Y2": 0.06, "Mg2": 0.03, "Co": -0.42}, "spin_polarisation_at_fermi_level_percent": -18, "list_of_orders": [{"order": "parallel spins on Co", "energy_meV_per_magnetic_atom": 0}, {"order": "spins opposed in half of the Co–Co pairs at 7.41 Å", "energy_meV_per_magnetic_atom": 20}, {"order": "spins opposed in 1/3 of the Co–Co pairs at 7.41 Å", "energy_meV_per_magnetic_atom": 23}, {"order": "spins opposed in 2/3 of the Co–Co pairs at 7.41 Å", "energy_meV_per_magnetic_atom": 24}]}, "structure": {"cell": {"a": 9.723, "c": 9.688}, "sites": [["Y", "6h", 0.5429, 0.0858, 0.25], ["Y", "12k", 0.2113, 0.4226, 0.0641], ["Mg", "2a", 0, 0, 0], ["Mg", "6h", 0.8927, 0.7854, 0.25], ["Co", "2c", "1/3", "2/3", 0.25]], "relaxed_in": "r²SCAN", "starting_structure": "a calculated one from the Open Quantum Materials Database"}, "ground_state": {"method": "r²SCAN", "program": "dft", "energy_above_hull_meV_per_atom": 0}, "notes_on_the_results": {"notes": ["By their coarse meshes of k-points, the list's energies can be several meV off.", "The polarisation is averaged over about 0.1 eV, and is negative since it favours the minority spin.", "The largest moments, on Co, are outweighed by an opposed spin that is spread over the other atoms and between them.", "This is the lowest state found from six collinear starts. The list's distances and energies, per Co, are from rougher runs with fewer k-points, on the structure relaxed from parallel spins. With the full k-points, and relaxed only where that promised a gain, the best other state whose large spins aren't parallel lies 17.5 meV per Co higher. The list leaves out the state without moments, which lies at +35."]}}